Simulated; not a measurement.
{"formula": "Sr3Si8P14", "space_group": "P2_1/c", "property": "refractive index and optical absorption", "method": {"name": "r²SCAN by independent particles, moved to HSE06's gap, without excitons, local fields, phonons or spin–orbit coupling", "program": "dft", "known_error": "In our tests on 54 crystals with direct gaps over 1.2 eV, it missed the refractive index measured below the gap by 3% on average, while Abbe numbers were about a quarter too high, and absorption near the edge was often only half the measured."}, "notes": ["Local fields, which are strong in a molecule or a molecular ion, would lower the index most along its bonds, and can halve the birefringence.", "The onsets share the error of HSE06's gap. In our tests on 150 semiconductors to which it gave 1 to 4 eV, HSE06 missed the measured gap by 0.3 eV on average, and was up to about 1 eV too narrow in ionic ones.", "Coordinates of k are in the reciprocal axes of the conventional cell.", "The remaining notes are on the crystal's structure and ground state.", "The gap in r²SCAN is typically 20 to 30% too narrow, by our tests."], "caution": "Some of these results are doubtful; see the notes after them.", "structure": {"cell": {"a": 12.402, "b": 13.74, "c": 6.352, "beta": 90.67}, "sites": [["Sr", "2a", 0, 0, 0], ["Sr", "4e", 0.3298, 0.157, 0.8222], ["Si", "4e", 0.0777, 0.1862, 0.4632], ["Si", "4e", 0.1144, 0.6861, 0.0368], ["Si", "4e", 0.3497, 0.6892, 0.3793], ["Si", "4e", 0.3492, 0.5485, 0.8837], ["P", "4e", 0.1386, 0.0528, 0.6272], ["P", "4e", 0.1412, 0.1843, 0.1359], ["P", "4e", 0.1675, 0.5489, 0.8717], ["P", "4e", 0.1698, 0.6758, 0.3782], ["P", "4e", 0.4104, 0.1007, 0.2972], ["P", "4e", 0.4176, 0.5573, 0.2196], ["P", "4e", 0.4206, 0.6799, 0.7116]], "relaxed_in": "r²SCAN", "starting_structure": "a guess, made by putting other elements into another crystal's structure, and relaxing or resizing it with learned potentials"}, "values": {"refractive_index_at_long_wavelengths": 3.01, "electronic_permittivity": 9.07, "refractive_index_at_589_nm": 3.49, "refractive_index_at_589_nm_by_polarisation": {"along c": 3.38, "along b": 3.51, "along a": 3.57}, "birefringence_at_long_wavelengths": 0.082, "birefringence_at_589_nm": 0.189, "abbe_number": null, "onset_of_direct_absorption_at_1_per_μm_eV": 2.14, "onset_above_band_gap_eV": 0.57, "onset_of_direct_absorption_at_10_per_μm_eV": 2.55, "direct_absorption_at_589_nm_per_μm": 0.69, "efficiency_of_an_ideal_solar_cell_0.5_μm_thick_by_direct_absorption_percent": 14.1}, "ground_state": {"method": "r²SCAN", "program": "dft", "energy_above_hull_meV_per_atom": 0, "magnetic_order": "none"}, "notes_on_the_results": {"notes": ["Every transition is moved up by 0.43 eV, which makes the least direct gap 1.95 eV, as in HSE06. The band gap in HSE06 is 1.57 eV, and without phonons nothing is absorbed between the two.", "The transition across r²SCAN's least direct gap, at a point near k = (0.05, 0, −0.38), is forbidden or nearly so: its Kane energy 2|p|²/m is under 0.01 eV. The first transition at that point whose mean Kane energy is 1 eV or more lies 1.00 eV higher.", "The polarisations' onsets lie close together: their spread, from where one reaches 1 per μm to where all do, is 0.02 eV.", "Up to 9 eV, the mean ε₂, smoothed by 0.1 eV, has a peak of 15 at 5.6 eV.", "Light of 589 nm lies above the direct gap, so the index there is the real part of a complex one, which we haven't tested and which can change fast with the wavelength. The mean index rises by 0.4130 from 656 to 486 nm, for an Abbe number of 6.0, which doesn't count, since the crystal absorbs at or near those wavelengths.", "Sunlight (AM1.5G) offers 26.5 mA/cm² above the band gap of 1.57 eV, of which a film 500 nm thick on a mirror, with no reflection at its front, absorbs 12.2 by direct transitions. With only the radiative loss of a perfect absorber with that gap, a film's efficiency would be 14.1%. With so indirect a gap a real film also absorbs with a phonon's help, as silicon does, and could be far more efficient."]}, "run_times": {"this_property": ["HSE06 single point with band energies (50 atoms, 6 k-points, bands at 8 k-points): 32 s on 32 vCPUs (AMD EPYC).", "r²SCAN single point with independent-particle optics (50 atoms, 20 k-points, 365 bands, k·p interpolation between the k-points): 62 s on 16 vCPUs (AMD EPYC).", "r²SCAN single point with independent-particle optics (50 atoms, 20 k-points, 1 k-point for the optics, 111 empty bands): 36 s on 16 vCPUs (AMD EPYC).", "Together these used 43 vCPU-minutes."]}}